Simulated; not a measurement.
{"formula": "NiRh2Cu", "space_group": "I-4m2", "property": "electric field gradients and quadrupole couplings", "method": {"name": "r²SCAN", "program": "our DFT code", "known_error": "In our tests on 74 crystals, none a known magnet or with a U, 83 quadrupole couplings lay typically 10% from the measured ones, but small ones can be far off, and in four salts with nearly degenerate d orbitals Fe's Mössbauer splittings were mostly 1.6 to 3 times too large."}, "notes": ["The gradients are for atoms at rest. Vzz is the tensor's principal value of largest size. A coupling is the size of eQVzz/h, for the isotope's tabulated quadrupole moment Q (Stone, IAEA, INDC(NDS)-0833, 2021). A site's number counts its element's sites in the structure's order.", "The gradient at Ni is less sure than the known error says. In our repeats of gradients over 0.3 × 10²¹ V/m² that passed our other checks, our DFT code's and VASP's sizes differed by over a quarter at 17 of 48 sites of Ni and 12 of 44 of Ir, against 4% of all others.", "The gradients are those of the magnetic state, whose order, uneven filling of the orbitals or slight distortion can give a site a gradient or an asymmetry that the structure's symmetry forbids. Where it makes a site's atoms differ, the largest is given. An NQR line leaves out the hyperfine field of that order, which would split it."], "caution": "Some of these results are doubtful; see the notes after them.", "values": {"sites": {"Ni": {"Vzz_1e21_V_per_m2": -0.35, "asymmetry": 0.15, "isotope": "61Ni", "quadrupole_coupling_size_MHz": 1.37, "highest_NQR_line_MHz": 0.686}, "Rh1": {"Vzz_1e21_V_per_m2": 0.8, "asymmetry": 0.16}, "Rh2": {"Vzz_1e21_V_per_m2": 2.63, "asymmetry": 0.02}, "Cu": {"Vzz_1e21_V_per_m2": 1.49, "asymmetry": 0.04, "Vzz_axis": "along c", "isotope": "63Cu", "quadrupole_coupling_size_MHz": 7.91, "highest_NQR_line_MHz": 3.95}}}, "structure": {"cell": {"a": 3.654, "c": 7.453}, "sites": [["Ni", "2a", 0, 0, 0], ["Rh", "2b", 0, 0, 0.5], ["Rh", "2c", 0, 0.5, 0.25], ["Cu", "2d", 0, 0.5, 0.75]], "relaxed_in": "r²SCAN", "starting_structure": "a calculated one from the Alexandria database"}, "ground_state": {"method": "r²SCAN", "program": "our DFT code", "energy_above_hull_meV_per_atom": 52, "magnetic_order": "antiferromagnetic", "kind_of_order_is_decided_in_this_method": false}, "notes_on_the_results": {"notes": ["By Löwdin's projections, Cu's d orbitals hold 9.70 electrons, and dxy + dx²−y² − (dxz + dyz)/2 − dz² is 0.00, with z along the axis of Vzz. These counts move charge from anions to cations, so they compare only between sites with like neighbours, and to about 0.03 electron. A positive imbalance makes Vzz more positive, but uneven p orbitals, which aren't counted, often outweigh it.", "At Ni, Rh1 and Rh2, a coarser mesh of k-points may change the gradient by up to a quarter, or by 0.04 × 10²¹ V/m² where it is small.", "The remaining notes are on the crystal's structure and ground state.", "The magnetic order is undecided, since the lowest states are too close to rank with confidence. Only some starts reach its moments, and DFT often gives such a metal moments that the real one lacks, so this one's may not be real."]}, "run_times": {"this_property": ["Our DFT code, r²SCAN single point with electric field gradients, 2 runs (8 atoms, spin-polarised): 4.0 min (2,100 k-points) and 10 min (4,320 k-points) on 16 vCPUs (AMD EPYC).", "Our DFT code, r²SCAN single point (8 atoms, 2,400 k-points, spin-polarised): 2.8 min on 16 vCPUs (AMD EPYC).", "Together these used 4.6 vCPU-hours."]}}